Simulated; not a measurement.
{"formula": "Sc2Ge3", "space_group": "Immm", "property": "surface energy and work function", "of": {"face": "(0 1 1)", "termination": "half a plane of Ge, with Sc at 1.34 Å beneath it as cut"}, "method": {"name": "r²SCAN on a slab", "program": "dft", "known_error": "In our r²SCAN tests, work functions were 0.2 eV too low on average and up to 0.7 (37 faces of 16 crystals), and five elements' mean surface energies within 21% of measurement; compounds' are untested."}, "notes": ["The surface stress is rough: in our test on one face of a metal, it went from 0.8 to 1.9 N/m with the mesh and the thickness.", "The cut leaves half of one plane on each side, and a face that ends in a whole plane can have very different values.", "The cut breaks 20.8 Sc–Ge (2.86 to 2.87 Å) and 10.4 Ge–Ge (2.70 Å) bonds per nm², for the two new faces together.", "The slab is bare and stoichiometric. A learned potential (PET-OMat) chose its cut and starting positions, from which r²SCAN relaxed it, with its middle held. A reconstruction may have been missed, and no other thickness was tried."], "caution": "Some of these results are doubtful; see the notes after them.", "structure": {"cell": {"a": 3.837, "b": 6.293, "c": 7.821}, "sites": [["Sc", "4i", 0, 0, 0.273], ["Ge", "2b", 0, 0.5, 0.5], ["Ge", "4g", 0, 0.3018, 0]], "relaxed_in": "r²SCAN", "starting_structure": "a calculated one from the Alexandria database", "slab": {"atoms": 30, "thickness_A": 14.7, "surface_cell": {"a": 5.37, "b": 7.64, "gamma": 69.8}}}, "values": {"surface_energy_J_per_m2": 0.85, "work_function_eV": 4.16, "tensile_surface_stress_averaged_over_directions_N_per_m": 0.9, "outer_atoms_move_out_from_slab_middle_A": {"Ge": -0.61}}, "ground_state": {"method": "r²SCAN", "program": "dft", "energy_above_hull_meV_per_atom": 54, "magnetic_order": "none"}, "notes_on_the_results": {"notes": ["Relaxed in a learned potential, the crystal itself gains a little by distorting, which may have lowered this surface energy by up to 0.08 J/m²."]}, "run_times": {"this_property": ["The learned potential PET-OMat, first guess at the structure, which DFT may not use (5 atoms): 7 s on 4 vCPUs (Intel Xeon).", "The learned potential PET-OMat, screening and relaxations of candidate slabs, 3 runs (at most 112 atoms): from 59 s (1 face) to 3.9 min (12 faces) on 16 vCPUs (Intel Xeon), summing to 5.9 min.", "r²SCAN relaxation in a fixed cell (25 atoms, 50 k-points, cell with vacuum, 4 steps): 54 s on 4 vCPUs (Intel Xeon 6975P-C).", "r²SCAN relaxation in a fixed cell, 3 runs (cell with vacuum): from 56 s (25 atoms, 49 k-points, 4 steps) to 2.8 min (50 atoms, 28 k-points, 6 steps) on 16 vCPUs, summing to 4.8 min.", "r²SCAN single point, 3 runs: from 52 s (5 atoms, 2,299 k-points) to 81 s (25 atoms, 105 k-points, cell with vacuum) on 4 vCPUs (Intel Xeon), summing to 3.2 min.", "r²SCAN single point, 5 runs: from 39 s (10 atoms, 1,254 k-points) to 2.4 min (50 atoms, 66 k-points, cell with vacuum) on 16 vCPUs (Intel Xeon), summing to 6.7 min.", "Together these used 4.9 vCPU-hours.", "These runs were for 4 cuts of its faces together."]}}